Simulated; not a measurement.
{"formula": "SrMgP3O2N5", "space_group": "P2_1/c", "property": "lattice thermal conductivity", "of": {"temperature_K": 600}, "method": {"name": "the phonons' Boltzmann equation with three-phonon, four-phonon and isotope scattering, and wave-like tunnelling between branches, on forces from r²SCAN", "program": "The DFT code, phono3py 4.13 and FourPhonon 1.3, with our own scripts for the force constants", "known_error": "In our test of r²SCAN near 300 K on 44 crystals that are bonded in three dimensions, it lay typically 13% above single crystals' measured values and 50% above polycrystals', and one in ten was off by a factor of 2."}, "notes": ["The crystal is taken as perfectly ordered, and any mixing of its elements on one kind of site, as in a solid solution, would usually lower the conductivity, and greatly if their masses differ widely.", "The conductivity is a mean over directions, for the perfect lattice as it is at 0 K, whether or not that survives to this temperature.", "The force constants were fitted to the forces in 70 randomly displaced supercells, with Born charges found by perturbation theory with r²SCAN.", "The strongest bonds set the cubic forces' share, which says little of a loosely held atom.", "The carriers' medians are weighted by the heat that each mode carries, and that of the free path needn't be the product of the other two. These medians follow whichever modes still carry the heat, so more scattering can raise them.", "Branches are counted from the lowest at each wavevector.", "The phonons' mesh has 105 wavevectors, and a listed mode's share of the heat is that of all its equivalent wavevectors together. The modes nearest Γ also stand for the longer waves that the mesh misses, so their shares, and those of the lowest frequencies, depend on the mesh.", "Tunnelling between branches is in the conductivity, and is left out of the shares of the heat and of the medians.", "Wavevectors q are in the reciprocal axes of the conventional cell.", "The remaining notes are on the crystal's structure and ground state.", "The gap in r²SCAN is typically 20 to 30% too narrow, by our tests."], "values": {"conductivity_W_per_m_K": 2.5, "conductivity_by_axis_W_per_m_K": {"a": 2.5, "b": 2.5, "c": 2.0}, "principal_conductivities_W_per_m_K": [2.0, 2.5, 2.9], "isotopically_pure_conductivity_W_per_m_K": 2.5, "conductivity_in_100_nm_grains_W_per_m_K": 2.1, "conductivity_by_axis_within_one_100_nm_grain_W_per_m_K": {"a": 2.2, "b": 2.0, "c": 1.8}, "frequency_below_which_heat_is_carried_in_100_nm_grains_cm-1": {"50%": 75, "90%": 488}, "percent_of_heat_by_the_lowest_three_branches_in_100_nm_grains": 57, "lattice_thermal_diffusivity_mm2_per_s": 0.83, "isochoric_heat_capacity_MJ_per_m3_K": 2.97, "heat_carriers": {"median_free_path_nm": 16, "median_speed_km_per_s": 3.7, "median_lifetime_ps": 3.8, "percent_of_heat_capacity_that_carries_half_the_heat": 0.38}, "frequency_below_which_heat_is_carried_cm-1": {"50%": 60, "90%": 412}, "percent_of_heat_by_frequency_cm-1": {"0 to 100": 71, "100 to 200": 10, "200 to 300": 5, "300 to 400": 4, "400 to 500": 3, "500 to 600": 3, "over 600": 4}, "percent_of_heat_by_branch": {"1": 21, "2": 29, "3": 15, "4": 2, "5": 3, "6": 0, "7 to 144": 29}, "modes_that_carry_the_most_heat": [{"branch": 2, "at": "q = (0, 1/7, 0)", "equivalent_wavevectors": 2, "frequency_cm-1": 36, "speed_km_per_s": 4.7, "lifetime_ps": 28, "percent_of_heat": 7.8}, {"branch": 3, "at": "q = (0, 1/7, 0)", "equivalent_wavevectors": 2, "frequency_cm-1": 53, "speed_km_per_s": 6.8, "lifetime_ps": 9.4, "percent_of_heat": 5.4}, {"branch": 2, "at": "q = (0, 0, 1/3)", "equivalent_wavevectors": 2, "frequency_cm-1": 43, "speed_km_per_s": 4.5, "lifetime_ps": 13, "percent_of_heat": 4.7}, {"branch": 3, "at": "q = (0, 0, 1/3)", "equivalent_wavevectors": 2, "frequency_cm-1": 60, "speed_km_per_s": 5.8, "lifetime_ps": 5.4, "percent_of_heat": 3.3}, {"branch": 2, "at": "q = (0, 1/7, 1/3)", "equivalent_wavevectors": 4, "frequency_cm-1": 52, "speed_km_per_s": 3.9, "lifetime_ps": 7.3, "percent_of_heat": 3.2}, {"branch": 1, "at": "q = (1/5, 0, −1/3)", "equivalent_wavevectors": 2, "frequency_cm-1": 41, "speed_km_per_s": 4.0, "lifetime_ps": 11, "percent_of_heat": 3.2}, {"branch": 2, "at": "q = (1/5, 1/7, 0)", "equivalent_wavevectors": 4, "frequency_cm-1": 57, "speed_km_per_s": 4.1, "lifetime_ps": 6.3, "percent_of_heat": 3.1}, {"branch": 1, "at": "q = (0, 0, 1/3)", "equivalent_wavevectors": 2, "frequency_cm-1": 37, "speed_km_per_s": 4.0, "lifetime_ps": 9.9, "percent_of_heat": 2.9}], "heat_capacity_weighted_anharmonic_linewidth_percent_of_frequency": 2.9, "cubic_forces_at_classical_thermal_displacements_percent_of_harmonic": 16, "four_phonon_percent_of_heat_carrying_phonons_scattering": 13, "tunnelling_percent_of_conductivity": 36}, "structure": {"cell": {"a": 6.942, "b": 6.622, "c": 13.954, "beta": 118.42}, "sites": [["Sr", "4e", 0.0188, 0.2457, 0.3935], ["Mg", "4e", 0.4797, 0.0065, 0.115], ["P", "4e", 0.2242, 0.2406, 0.7102], ["P", "4e", 0.2408, 0.7245, 0.9116], ["P", "4e", 0.4366, 0.5172, 0.1195], ["O", "4e", 0.2125, 0.0917, 0.1298], ["O", "4e", 0.2788, 0.55, 0.4502], ["N", "4e", 0.0142, 0.6997, 0.7992], ["N", "4e", 0.2295, 0.5822, 0.0029], ["N", "4e", 0.3243, 0.0239, 0.6971], ["N", "4e", 0.3911, 0.2046, 0.3381], ["N", "4e", 0.4478, 0.6889, 0.8898]], "relaxed_in": "r²SCAN", "starting_structure": "a calculated one from the Materials Project"}, "ground_state": {"method": "r²SCAN", "program": "dft", "energy_above_hull_meV_per_atom": 0, "magnetic_order": "none"}, "notes_on_the_results": {"notes": ["The direction of the lowest principal value lies 16° from c.", "The conductivity would be 10% higher without four-phonon scattering, and unchanged in the relaxation-time approximation.", "Our own correction for the longest sound waves, which phono3py's mesh samples poorly, gives 12% of the conductivity.", "The grains' walls are taken to scatter every phonon. The conductivity in grains includes 0.89 W/(m K) of tunnelling, which was calculated again with the walls' scattering added to the modes' widths. The values by axis within one grain include tunnelling.", "Tunnelling isn't calculated again for the mean values without four-phonon scattering and with one isotope of each element, but is held at 0.89 W/(m K).", "By the fitted force constants, the lowest optical mode at Γ is 84 cm⁻¹, with 73% of its kinetic energy on Sr; and the lowest mode of the waves that double the cell, at q = (0, 0, 1/2), is 54 cm⁻¹, moving the atoms mostly along a, with 39% of its kinetic energy on Sr, 25% on P and 19% on N. A mode can be low because its atoms are heavy, so these shares needn't show which atom is held most loosely.", "A separate calculation of its harmonic spectrum, by frozen waves, found no imaginary mode at its own wavevectors."]}, "run_times": {"this_property": ["Drawing of randomly displaced supercells: 7 s on 4 vCPUs (AMD EPYC).", "r²SCAN single point, 74 runs: from 8 s (144 atoms, 2 k-points) to 79 s (240 atoms, 6 k-points) on 16 vCPUs (AMD EPYC), summing to 27 min.", "r²SCAN DFPT permittivity and Born charges with their ground state (48 atoms, 18 k-points, further k-points of its own for the field's response): 35 s on 16 vCPUs (AMD EPYC).", "phono3py and FourPhonon, phonon Boltzmann transport with three-phonon scattering and randomly sampled four-phonon processes, after a fit of force constants to given forces (48 atoms, 105 three-phonon q-points): 23 min on 16 vCPUs (AMD EPYC).", "Together these used 13 vCPU-hours."]}}